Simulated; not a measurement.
{"formula": "Sr3AlP3", "space_group": "Cmce", "property": "phonon spectrum", "method": {"name": "harmonic phonons by finite displacements in r²SCAN+rVV10", "program": "The DFT code for the forces and phonopy 4.13 for the interpolation, with our own scripts for the force constants and sums", "known_error": "In our tests of r²SCAN on insulators without moments, the highest optical frequency at Γ, without any longitudinal shift, was typically 1.3% from the measured one (91 crystals) and the entropy at 298 K 1.2% (62), with nine in ten within about 6 and 4%, but one soft polar mode was 30% too low."}, "notes": ["The force constants are from frozen waves at 6 distinct wavevectors, on a superlattice that is at least 12 Å across.", "The LO–TO splitting is from Born charges and ε∞ found by perturbation theory with r²SCAN.", "The optical frequencies at Γ are without the shift of the longitudinal modes.", "The sums over the modes are given whether or not the crystal survives to each temperature, and leave out anharmonicity and thermal expansion.", "An instability between the calculated wavevectors could be missed, as could a weak one to a uniform strain.", "The Debye temperature is that of a Debye spectrum with the same mean frequency, and can lie far from the usual one, which rests on the sound waves.", "The dispersion's lines are in the reciprocal axes of the conventional cell, and run from Γ up to the wave that doubles the primitive cell. A point with * is interpolated, which is least sure for the lowest branches, and can make a real mode imaginary. At ζ = 0 the longitudinal modes have their shift for that direction.", "Wavevectors q are in the reciprocal axes of the conventional cell.", "The remaining notes are on the crystal's structure and ground state.", "The gap in r²SCAN+rVV10 is typically 20 to 30% too narrow, by our tests."], "caution": "The crystal's structure or ground state is in some doubt; see the notes after the results.", "structure": {"cell": {"a": 18.642, "b": 6.435, "c": 12.372}, "sites": [["Sr", "8f", 0, 0.1688, 0.1529], ["Sr", "16g", 0.1772, 0.1848, 0.8684], ["Al", "8d", 0.4159, 0, 0], ["P", "8f", 0, 0.2075, 0.4003], ["P", "16g", 0.1576, 0.2004, 0.6189]], "relaxed_in": "r²SCAN+rVV10", "starting_structure": "a calculated one from the Alexandria database"}, "values": {"has_imaginary_modes": false, "highest_frequency_cm-1": 425, "optical_frequencies_at_gamma_cm-1": [55, 56, 56, 67, 77, 78, 79, 80, 88, 92, 92, 94, 95, 97, 97, 100, 100, 103, 104, 106, 113, 114, 114, 115, 116, 121, 122, 122, 128, 132, 134, 137, 137, 155, 159, 161, 162, 166, 167, 170, 171, 177, 178, 178, 180, 182, 183, 188, 192, 200, 209, 210, 214, 217, 218, 219, 219, 219, 222, 223, 232, 239, 246, 252, 257, 313, 317, 336, 337, 340, 344, 361, 371, 371, 373, 373, 394, 400, 405, 412, 419], "highest_longitudinal_frequency_at_gamma_cm-1": 425, "frequencies_at_zone_boundary_cm-1": {"q = (0, 0, 1/2)": [34, 34, 38, 38, 68, 68, 71, 71, 80, 80, 86, 86, 88, 88, 90, 90, 90, 90, 96, 96, 102, 102, 109, 109, 112, 112, 117, 117, 120, 120, 129, 129, 132, 132, 138, 138, 158, 158, 163, 163, 164, 164, 172, 172, 179, 179, 181, 181, 185, 185, 199, 199, 210, 210, 216, 216, 216, 216, 221, 221, 222, 222, 227, 227, 246, 246, 252, 252, 315, 315, 337, 337, 342, 342, 364, 364, 374, 374, 390, 390, 406, 406, 420, 420], "q = (1, 0, 0)": [44, 45, 45, 48, 75, 76, 78, 79, 80, 84, 87, 88, 88, 89, 89, 89, 94, 94, 97, 98, 100, 102, 103, 105, 109, 110, 116, 119, 120, 120, 121, 121, 125, 128, 133, 136, 158, 162, 163, 164, 167, 167, 168, 174, 175, 176, 178, 182, 184, 184, 186, 187, 200, 203, 209, 216, 219, 220, 220, 228, 232, 234, 235, 239, 243, 245, 249, 254, 311, 313, 336, 337, 342, 346, 367, 369, 373, 373, 398, 401, 406, 411, 413, 414], "q = (1, 0, 1/2)": [59, 59, 60, 60, 68, 68, 69, 69, 82, 82, 88, 88, 89, 89, 91, 91, 95, 95, 100, 100, 102, 102, 103, 103, 104, 104, 115, 115, 116, 116, 126, 126, 128, 128, 131, 131, 156, 156, 163, 163, 167, 167, 172, 172, 179, 179, 181, 181, 183, 183, 190, 190, 202, 202, 213, 213, 217, 217, 230, 230, 231, 231, 234, 234, 245, 245, 251, 251, 311, 311, 337, 337, 344, 344, 368, 368, 374, 374, 404, 404, 404, 404, 414, 414], "q = (1/2, 1/2, 0)": [60, 60, 70, 70, 71, 71, 75, 75, 78, 78, 82, 82, 87, 87, 89, 89, 95, 95, 98, 98, 101, 101, 107, 107, 109, 109, 115, 115, 121, 121, 124, 124, 134, 134, 142, 142, 158, 158, 160, 160, 168, 168, 176, 176, 180, 180, 186, 186, 186, 186, 190, 190, 205, 205, 215, 215, 223, 223, 226, 226, 230, 230, 239, 239, 252, 252, 252, 252, 315, 315, 338, 338, 346, 346, 366, 366, 373, 373, 387, 387, 403, 403, 415, 415], "q = (1/2, 1/2, 1/2)": [62, 62, 69, 69, 73, 73, 74, 74, 77, 77, 80, 80, 85, 85, 89, 89, 94, 94, 99, 99, 105, 105, 106, 106, 113, 113, 115, 115, 117, 117, 125, 125, 134, 134, 139, 139, 158, 158, 165, 165, 170, 170, 174, 174, 180, 180, 182, 182, 185, 185, 194, 194, 200, 200, 215, 215, 224, 224, 224, 224, 231, 231, 239, 239, 252, 252, 252, 252, 315, 315, 338, 338, 346, 346, 365, 365, 380, 380, 381, 381, 405, 405, 415, 415]}, "dispersion_cm-1": {"(ζ, 0, 0)": {"ζ = 0": [0, 0, 0, 55, 56, 56, 67, 77, 78, 79, 80, 88, 92, 92, 94, 95, 97, 97, 100, 102, 103, 104, 106, 113, 114, 114, 115, 116, 121, 122, 122, 128, 134, 136, 137, 137, 159, 161, 162, 166, 167, 170, 171, 175, 177, 178, 178, 181, 182, 183, 188, 192, 201, 209, 210, 214, 217, 218, 219, 219, 222, 223, 232, 239, 243, 246, 251, 257, 316, 317, 336, 337, 340, 344, 361, 371, 373, 373, 394, 400, 405, 412, 412, 419], "ζ = 1/2*": [24, 24, 47, 57, 59, 65, 68, 73, 77, 80, 85, 88, 90, 91, 91, 93, 94, 97, 101, 101, 102, 105, 107, 110, 112, 113, 116, 118, 119, 120, 122, 123, 127, 134, 135, 137, 160, 160, 162, 166, 167, 167, 172, 172, 175, 178, 179, 182, 183, 184, 187, 189, 200, 206, 211, 211, 216, 219, 224, 225, 228, 229, 230, 239, 243, 245, 250, 256, 313, 315, 336, 337, 341, 345, 364, 370, 373, 373, 396, 400, 406, 411, 413, 417], "ζ = 1": [44, 45, 45, 48, 75, 76, 78, 79, 80, 84, 87, 88, 88, 89, 89, 89, 94, 94, 97, 98, 100, 102, 103, 105, 109, 110, 116, 119, 120, 120, 121, 121, 125, 128, 133, 136, 158, 162, 163, 164, 167, 167, 168, 174, 175, 176, 178, 182, 184, 184, 186, 187, 200, 203, 209, 216, 219, 220, 220, 228, 232, 234, 235, 239, 243, 245, 249, 254, 311, 313, 336, 337, 342, 346, 367, 369, 373, 373, 398, 401, 406, 411, 413, 414]}, "(0, ζ, 0)": {"ζ = 0": [0, 0, 0, 55, 56, 56, 67, 77, 78, 79, 80, 88, 92, 92, 94, 95, 97, 97, 100, 100, 103, 104, 106, 113, 114, 114, 115, 116, 121, 122, 122, 128, 132, 134, 137, 137, 155, 159, 162, 166, 167, 170, 171, 176, 178, 178, 180, 182, 183, 188, 189, 201, 205, 210, 214, 217, 218, 219, 219, 219, 222, 223, 232, 236, 239, 246, 251, 258, 313, 317, 336, 337, 340, 344, 361, 371, 371, 373, 373, 400, 405, 411, 412, 425], "ζ = 1/2*": [60, 60, 68, 69, 70, 73, 76, 76, 78, 81, 81, 82, 86, 87, 88, 90, 92, 95, 96, 98, 102, 102, 103, 107, 110, 115, 115, 118, 118, 122, 122, 126, 131, 134, 134, 147, 157, 158, 160, 161, 165, 173, 176, 177, 177, 182, 185, 185, 185, 188, 189, 192, 201, 209, 217, 218, 219, 220, 228, 229, 229, 229, 238, 240, 249, 250, 253, 254, 315, 315, 338, 338, 346, 346, 363, 370, 373, 373, 385, 388, 401, 405, 414, 416], "ζ = 1": [44, 45, 45, 48, 75, 76, 78, 79, 80, 84, 87, 88, 88, 89, 89, 89, 94, 94, 97, 98, 100, 102, 103, 105, 109, 110, 116, 119, 120, 120, 121, 121, 125, 128, 133, 136, 158, 162, 163, 164, 167, 167, 168, 174, 175, 176, 178, 182, 184, 184, 186, 187, 200, 203, 209, 216, 219, 220, 220, 228, 232, 234, 235, 239, 243, 245, 249, 254, 311, 313, 336, 337, 342, 346, 367, 369, 373, 373, 398, 401, 406, 411, 413, 414]}, "(0, 0, ζ)": {"ζ = 0": [0, 0, 0, 55, 56, 57, 67, 77, 78, 79, 80, 88, 92, 93, 94, 95, 97, 97, 100, 100, 103, 104, 106, 113, 114, 115, 115, 116, 121, 122, 122, 128, 132, 134, 137, 137, 155, 159, 161, 162, 166, 167, 170, 174, 177, 178, 179, 180, 183, 188, 192, 201, 209, 210, 214, 217, 218, 219, 219, 219, 222, 223, 227, 232, 239, 247, 251, 257, 313, 317, 336, 337, 340, 344, 361, 371, 371, 373, 389, 394, 400, 412, 419, 421], "ζ = 1/4*": [18, 20, 37, 46, 52, 62, 68, 76, 81, 81, 83, 87, 90, 92, 93, 94, 94, 96, 97, 101, 101, 103, 105, 107, 113, 116, 116, 117, 117, 121, 124, 132, 132, 133, 135, 138, 156, 160, 161, 162, 166, 168, 168, 174, 178, 179, 179, 180, 184, 187, 195, 200, 208, 212, 213, 216, 217, 219, 220, 220, 222, 223, 225, 230, 241, 248, 250, 256, 314, 317, 336, 337, 341, 344, 362, 368, 374, 374, 389, 392, 402, 410, 419, 421], "ζ = 1/2": [34, 34, 38, 38, 68, 68, 71, 71, 80, 80, 86, 86, 88, 88, 90, 90, 90, 90, 96, 96, 102, 102, 109, 109, 112, 112, 117, 117, 120, 120, 129, 129, 132, 132, 138, 138, 158, 158, 163, 163, 164, 164, 172, 172, 179, 179, 181, 181, 185, 185, 199, 199, 210, 210, 216, 216, 216, 216, 221, 221, 222, 222, 227, 227, 246, 246, 252, 252, 315, 315, 337, 337, 342, 342, 364, 364, 374, 374, 390, 390, 406, 406, 420, 420]}}, "density_of_states": {"bin_width_cm-1": 25, "percent_of_modes": [0, 1, 7, 15, 14, 6, 9, 11, 8, 8, 3, 0, 2, 5, 4, 3, 5]}, "mean_frequency_cm-1": 188, "mean_frequency_by_element_cm-1": {"Sr": 110, "Al": 308, "P": 226}, "debye_temperature_of_the_mean_frequency_K": 361, "widest_gap_cm-1": 53, "branch_groups": [{"branches": 68, "range_cm-1": [0, 258], "kinetic_energy_percent": {"Sr": 53, "P": 41}}, {"branches": 2, "range_cm-1": [311, 317], "kinetic_energy_percent": {"P": 97}}, {"branches": 4, "range_cm-1": [336, 346], "kinetic_energy_percent": {"P": 62, "Al": 36}}, {"branches": 10, "range_cm-1": [361, 425], "kinetic_energy_percent": {"Al": 62, "P": 36}}], "zero_point_energy_meV_per_atom": 35.0, "vibrational_free_energy_meV_per_atom": {"50 K": 35, "100 K": 31, "200 K": 13, "298 K": -16, "600 K": -146, "1000 K": -377}, "vibrational_entropy_J_per_K_mol_atoms": {"50 K": 3.4, "100 K": 10.9, "200 K": 23.5, "298 K": 32.3, "600 K": 48.9, "1000 K": 61.5}, "isochoric_heat_capacity_J_per_K_mol_atoms": {"50 K": 7.0, "100 K": 14.7, "200 K": 21.0, "298 K": 22.9, "600 K": 24.4, "1000 K": 24.7}, "isochoric_specific_heat_at_298_K_J_per_g_K": 0.419, "mean_on_site_force_constant_N_per_m": {"Sr": 73, "Al": 169, "P": 106}, "rms_displacement_along_one_axis_at_298_K_Å": {"Sr": 0.102, "Al": 0.09, "P": 0.098}, "rms_displacement_along_one_axis_at_0_K_Å": {"Sr": 0.045, "Al": 0.051, "P": 0.054}, "rms_displacement_by_axis_at_298_K_Å": {"Sr": {"a": 0.103, "b": 0.105, "c": 0.099}, "Al": {"a": 0.09, "b": 0.089, "c": 0.091}, "P": {"a": 0.095, "b": 0.103, "c": 0.095}}}, "ground_state": {"method": "r²SCAN+rVV10", "program": "dft", "energy_above_hull_meV_per_atom": 0, "magnetic_order": "none"}, "notes_on_the_results": {"notes": ["The zone's boundary is listed only where a wave doubles the cell. The softest mode there has 72% of its kinetic energy on Sr and 22% on P, and moves the atoms mostly along a.", "The remaining notes are on the crystal's structure and ground state.", "Learned potentials relaxed some other structures of this formula and put them higher, and DFT didn't calculate them, so one may still be lower."]}, "run_times": {"this_property": ["r²SCAN+rVV10 single point, 103 runs: from 16 s (28 atoms, 48 k-points) to 66 s (56 atoms, 24 k-points) on 16 vCPUs (AMD EPYC), summing to 70 min.", "r²SCAN DFPT permittivity and Born charges with their ground state (28 atoms, 45 k-points, further k-points of its own for the field's response): 1.9 min on 16 vCPUs (AMD EPYC).", "phonopy, phonon spectrum and thermal properties from given force constants (28 atoms): 10 s on 4 vCPUs (Intel Xeon).", "phonopy, phonon density of states from given force constants (28 atoms): 2 s on 4 vCPUs (Intel Xeon).", "phonopy, phonon dispersion from given force constants (28 atoms): 2 s on 4 vCPUs (Intel Xeon).", "Together these used 19 vCPU-hours."]}}